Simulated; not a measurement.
{"formula": "LiNiF4", "space_group": "P2_1/c", "property": "magnetic ordering temperature, exchange couplings and magnons", "method": {"name": "r²SCAN+U (U = 2.4 eV on Ni) fit to collinear orders' energies, with a classical Monte Carlo", "program": "The DFT code and UppASD 6.0.2", "known_error": "On oxides and fluorides with a U it was mostly too low, and came within a quarter of the measured ordering temperature for 7 of 9 in our first test but only 1 of 11 in a second, where it gave 0.1 to 2 times the measured one, and it was far too high for a ferromagnetic iodide."}, "notes": ["These values belong to the calculated collinear order, which may well not be the real one, and another order would have others.", "The couplings are from the energies of collinear orders, with the relaxed crystal held. 21 runs were made, in cells of up to 24 atoms. The k-meshes have 36 to 72 points.", "The Curie–Weiss temperature is much rougher than an ordering temperature, and can have the wrong sign where couplings compete.", "A coupling's neighbours are the number of such pairs that an atom of its first site has, on average.", "With the same couplings, quantum spins S would have mean-field and Curie–Weiss temperatures (S + 1)/S times as large as these classical ones.", "With a U the couplings and magnons may still be too strong. Classical spins order too low, which can hide that in the temperature.", "The remaining notes are on the crystal's structure and ground state.", "In our tests on five chlorides and bromides, the gap in r²SCAN with a U was up to 1.5 eV too narrow. We have tested no fluoride, whose gap may be several eV too narrow.", "r²SCAN+U can choose the wrong magnetic order, or give one to a crystal that really has none."], "caution": "Some of these results are doubtful; see the notes after them.", "values": {"curie_temperature_K": 43, "mean_field_temperature_K": 70, "curie_weiss_temperature_K": 70, "model_keeps_the_order": true, "magnon_bandwidth_meV": 60, "spin_wave_stiffness_meV_Å2": 51, "exchange_stiffness_pJ_per_m": 0.33, "mean_spins_with_what_they_induce_μB": {"Ni": 1.0}, "chief_couplings": [{"pair": "Ni–Ni", "distance_Å": 3.55, "neighbours": 4, "J_meV": 3.75}, {"pair": "Ni–Ni", "distance_Å": 4.53, "neighbours": 2, "J_meV": 0.11}, {"pair": "Ni–Ni", "distance_Å": 5.44, "neighbours": 4, "J_meV": 0.03}, {"pair": "Ni–Ni", "distance_Å": 5.46, "neighbours": 2, "J_meV": 0.14}, {"pair": "Ni–Ni", "distance_Å": 5.96, "neighbours": 2, "J_meV": 0.05}, {"pair": "Ni–Ni", "distance_Å": 7.1, "neighbours": 2, "J_meV": 1.22}]}, "structure": {"cell": {"a": 5.329, "b": 4.53, "c": 5.463, "beta": 112.94}, "sites": [["Li", "2a", 0, 0, 0], ["Ni", "2d", 0.5, 0, 0.5], ["F", "4e", 0.1748, 0.1781, 0.3611], ["F", "4e", 0.3566, 0.7205, 0.65]], "relaxed_in": "r²SCAN+U (U = 2.4 eV on Ni)", "starting_structure": "a calculated one from the Open Quantum Materials Database"}, "ground_state": {"method": "r²SCAN+U", "program": "dft", "energy_above_hull_meV_per_atom": 4, "magnetic_order": "ferromagnetic", "kind_of_order_is_decided_in_this_method": false}, "notes_on_the_results": {"notes": ["They are fitted to E = −Σ J e·e over pairs of unit vectors, so a positive J favours parallel spins. There are 9 couplings, out to 7.5 Å, which take in those of longer bonds. Of the couplings, 3 are too small to tell from none, and taken as none. The fit has no separate term for 5 bonds within that reach, the shortest at 6.99 Å, so their couplings are either missing or taken in by others. The fit misses the energies by 0.03 meV per spin, where those energies span 15 meV per spin.", "All of one atom's couplings add up to: Ni +18.2 meV.", "In the model this order is stable against every small turn, so no spiral, canting or other order lies lower.", "In one direction its order has next to no stiffness, since its layers or chains are hardly coupled or since couplings cancel, and a lone layer or chain of such spins never quite orders. So the Monte Carlo's figure is only an estimate: the temperature at which the order spreads across the finite sample that was simulated, or across one of its layers. Whether and where the real crystal orders would depend on its anisotropy and on quantum fluctuations, which are left out.", "The magnons are from linear spin-wave theory without anisotropy. Their stiffness is the geometric mean of three principal values that run from 5.0 to 190 meV Å².", "The remaining notes are on the crystal's structure and ground state.", "The magnetic order is undecided, since the lowest states are too close to rank with confidence.", "The gap depends on the order: in r²SCAN+U and on the same k-points, another state, with opposed spins and no net moment, has a gap that is 0.16 eV wider."]}, "run_times": {"this_property": ["r²SCAN+U single point, 13 runs (24 atoms, spin-polarised): from 5 s to 28 s (both of those: 45 k-points) on 16 vCPUs, summing to 2.8 min.", "r²SCAN+U single point, 8 runs (spin-polarised): from 20 s (12 atoms, 72 k-points) to 44 s (24 atoms, 36 k-points) on 4 vCPUs (Intel Xeon), summing to 3.9 min.", "UppASD, classical Heisenberg Monte Carlo temperature scan with the model's ground state and spin waves (2 spins and 16 couplings per cell, supercells of some thousands of spins): 36 s on 16 vCPUs (AMD EPYC).", "Together these used 70 vCPU-minutes."]}}